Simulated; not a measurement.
{"formula": "CrPd6Cu", "space_group": "P4/mmm", "property": "relaxed structure and formation energy", "method": {"name": "r²SCAN", "program": "dft", "known_error": "On magnetic metals in our tests, it missed measured formation enthalpies by 0.08 eV per atom and volumes by 2% on average. Its competing phases and elements may have used any of our builds. Put on one zero, their energies agreed within 0.13 meV per atom in nine of ten, but about one magnetic run in fifty ended in another state."}, "notes": ["A learned potential took the relaxation's first steps, and DFT finished it. No distortion of lower symmetry was looked for, except any that an order of spins or orbitals brings, so the crystal may be unstable against one.", "The hull is built from a list of measured and predicted phases of these elements, in the same method. Most of those were relaxed by a learned potential and then loosely by DFT, which in a few left the potential's cell as it was.", "In our tests the cohesive energies of 22 transition metals missed by 0.4 eV per atom on average, and a compound carries its elements' errors in proportion.", "The states at the Fermi level are averaged over about 0.1 eV.", "A label such as Pd1 counts that element's sites, in the structure's order.", "The formation energy is relative to antiferromagnetic bcc Cr, fcc Pd (ferromagnetic in r²SCAN, unlike the real metal; the moments lower that metal by about 10 meV per Pd atom) and fcc Cu.", "Our list of phases has no other structure of this formula, so none was compared.", "r²SCAN puts the magnetic metals Cr, Fe and Co too low in energy beside many of their compounds, so one that has been made can seem unstable, most of all where that element is among its competing phases. In our tests, the formation energies of CoSb, Co₂P, Zr₂Co, HfCo₂, FeGe, FeSi and Cr₃Si lay about 0.1 to 0.2 eV per atom above measured ones, but those of Pt's alloys with Cr or Fe (CrPt₃, FePt, FePt₃ and Fe₃Pt) lay about as far below.", "r²SCAN can give a metal moments that are too large, or that the real one lacks, and can choose the wrong order."], "structure": {"cell": {"a": 3.868, "c": 7.72}, "sites": [["Cr", "1a", 0, 0, 0], ["Pd", "1c", 0.5, 0.5, 0], ["Pd", "1d", 0.5, 0.5, 0.5], ["Pd", "4i", 0, 0.5, 0.2515], ["Cu", "1b", 0, 0, 0.5]], "relaxed_in": "r²SCAN", "before_relaxation": {"source": "a calculated one from the Alexandria database", "space_group": "P4/mmm", "cell": {"a": 3.898, "c": 7.808}, "sites": [["Cr", "1a", 0, 0, 0], ["Pd", "1c", 0.5, 0.5, 0], ["Pd", "1d", 0.5, 0.5, 0.5], ["Pd", "4i", 0, 0.5, 0.2489], ["Cu", "1b", 0, 0, 0.5]]}}, "values": {"formation_energy_eV_per_atom": -0.109, "energy_above_hull_meV_per_atom": 5, "cohesive_energy_eV_per_atom": 4.11, "band_gap_eV": 0.0, "states_at_fermi_level_per_eV_per_atom": 1.24, "unenhanced_sommerfeld_coefficient_mJ_per_K2_per_mol_of_atoms": 2.92, "density_g_per_cm3": 10.84, "volume_Å3_per_atom": 14.44, "magnetic_order": "antiferromagnetic", "kind_of_order_is_decided_in_this_method": true, "net_moment_μB_per_formula_unit": 0.0, "dimensions_of_bonding": 3, "is_polar": false, "nearest_neighbours_Å": {"Pd–Cu": 2.72, "Pd–Pd": 2.72, "Cr–Pd": 2.73}, "neighbours": {"Cr": "12 Pd (4 at 2.73 and 8 at 2.74 Å) [cuboctahedron]", "Pd1": "4 Cr at 2.73 Å and 8 Pd at 2.74 Å [cuboctahedron]", "Pd2": "8 Pd at 2.72 Å and 4 Cu at 2.73 Å [cuboctahedron]", "Pd3": "8 Pd (2 at 2.72, 4 at 2.73 and 2 at 2.74 Å), 2 Cu at 2.72 Å and 2 Cr at 2.74 Å [cuboctahedron]", "Cu": "12 Pd (8 at 2.72 and 4 at 2.73 Å) [cuboctahedron]"}, "shortest_distances_of_other_pairs_Å": {"Cr–Cu": 3.86, "Cr–Cr": 3.87, "Cu–Cu": 3.87}, "lowest_mixture_of_other_formulas": [{"formula": "CrPd8", "space_group": "I4/mmm", "share_of_atoms": 0.45, "formation_energy_eV_per_atom": -0.078, "structure_is_from": "OQMD"}, {"formula": "CrPd3", "space_group": "Pm-3m", "share_of_atoms": 0.3, "formation_energy_eV_per_atom": -0.161, "structure_is_from": "the Materials Project"}, {"formula": "PdCu", "space_group": "Pm-3m", "share_of_atoms": 0.25, "formation_energy_eV_per_atom": -0.124, "structure_is_from": "the Materials Project"}], "energy_above_that_mixture_meV_per_atom": 5}, "run_times": {"relaxation_and_ground_state": ["The learned potential PET-OMat, first guess at the structure, which DFT may not use (8 atoms): 8 s on 4 vCPUs (AMD EPYC).", "r²SCAN single point, 9 runs (spin-polarised): from 14 s (8 atoms, 72 k-points) to 35 s (8 atoms, 810 k-points) on 4 vCPUs (AMD EPYC), summing to 3.5 min.", "r²SCAN single point, 3 runs (16 atoms, spin-polarised): from 13 s (192 k-points, light settings) to 20 s (392 k-points) on 16 vCPUs (AMD EPYC), summing to 47 s.", "r²SCAN relaxation (8 atoms, 384 k-points, spin-polarised, 5 steps): 14 s on 16 vCPUs (AMD EPYC).", "r²SCAN single point with band energies (16 atoms, 392 k-points, bands at 99 k-points, spin-polarised): 40 s on 16 vCPUs (AMD EPYC).", "Together these used 41 vCPU-minutes."]}}